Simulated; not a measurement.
{"formula": "Ba2CuZn6Al", "space_group": "R-3m", "property": "optical response and colour of a metal", "method": {"name": "r²SCAN", "program": "dft", "known_error": "In our tests on 21 metals, its reflectance near 633 nm missed the measured one by 4 percentage points in the median, but by 19 to 28 in copper, TiN and AuAl₂, and in an earlier test by 38 in VN."}, "notes": ["The spectrum is that of independent particles, without local fields or spin–orbit coupling. The free electrons' damping isn't calculated, but taken as 0.1 eV. The transitions between bands are smeared by 0.1 eV, and their lifetimes, which would smooth peaks and dips, are left out.", "A reflectance is a flat surface's at normal incidence, and the colour is that of its mirror reflection in daylight. They and ε are means over polarisations. The film is free-standing and has that mean ε, and the sunlight is AM1.5G. The sphere is far smaller than the wavelength, and a value for a range is a mean over photon energy.", "The lowest plasmon is taken as the first energy at which ε₁ rises through zero with an ε₂ under 2, or under 5 if that zero is sharp. The strongest peak of energy loss can lie far higher. Over 8 eV ε₁ often grazes zero, so the plasmon can be many eV wide, and another zero could have counted. Its energy hasn't been tested against measurement."], "values": {"unscreened_plasma_energy_of_free_electrons_eV": 3.18, "least_unscreened_plasma_energy_over_polarisations_eV": 2.99, "polarisation_of_plasmon_and_onset": "none, as they are those of the mean ε", "lowest_plasmon_eV": 10.6, "interband_onset_eV": null, "reflectance_percent": {"450 nm": 60, "550 nm": 63, "633 nm": 62, "650 nm": 62}, "permittivity_at_633_nm": {"ε1": -6.6, "ε2": 21}, "interband_ε2": {"0.5 eV": 88, "0.75 eV": 57, "1 eV": 36, "1.25 eV": 30, "1.5 eV": 32, "2 eV": 20, "3 eV": 11, "5 eV": 4.2}, "plasmonic_quality_−ε1/ε2_at_633_nm": 0.32, "colour_CIELAB": {"L*": 83, "a*": -2, "b*": 2, "C*": 3}, "sunlight_absorbed_by_an_opaque_piece_percent": 36, "daylight_through_a_10_nm_film_percent": 22, "width_of_hyperbolic_range_eV": 0.0, "absorption_of_a_small_sphere_in_water_um2_per_um3": {"400 to 700 nm": 18, "700 to 1350 nm": 4.6}, "mean_interband_ε2_from_800_to_2500_nm": 44}, "structure": {"cell": {"a": 6.513, "c": 17.724}, "sites": [["Ba", "6c", 0, 0, 0.2041], ["Cu", "3a", 0, 0, 0], ["Zn", "18h", 0.134, 0.866, 0.6228], ["Al", "3b", 0, 0, 0.5]], "relaxed_in": "r²SCAN", "starting_structure": "a calculated one from the Alexandria database"}, "ground_state": {"method": "r²SCAN", "program": "dft", "energy_above_hull_meV_per_atom": 45, "magnetic_order": "none"}, "notes_on_the_results": {"notes": ["The free electrons' plasma energy is 3.18 eV (3.3 across c and 3.0 along c). With the transitions between bands, the lowest plasmon lies at 10.60 eV, where the mean ε₁ rises through zero and ε₂, with the free electrons' part, is 0.65.", "The mean ε₂ of the transitions between bands is already over 1 at 0.3 eV, the lowest energy that is looked at, so no onset is given. A clear window, in which it stays under 1 just above the plasmon, is looked for only where the plasmon lies under 5 eV.", "At 633 nm, depending on the polarisation, it reflects 58% across c and 68% along c, a contrast of 10 points.", "The absorption of a small sphere of it in water has no strong, clear peak between 0.5 and 5 eV, but rises to 128 μm² per μm³ by 5 eV. The sphere's plasmon needs ε₁ near −3.5 and a small ε₂.", "From 1.28 eV to 1.42 eV, ε₁ is negative for one polarisation and positive for another. But to count as hyperbolic it has to be larger in size than ε₂ in both, and no such range is 0.05 eV wide. Within that stretch it comes nearest at 1.36 eV, where ε is 1.1 + 30i across c and −5.1 + 35i along c."]}, "run_times": {"this_property": ["r²SCAN single point with independent-particle optics (10 atoms, 320 k-points, 130 bands, k·p interpolation between the k-points): 74 s on 4 vCPUs (AMD EPYC)."]}}